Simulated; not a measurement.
{"material": "amorphous Nb₀.₈Sn₀.₂O₁.₇₅N₀.₄₄ on 4H-SiC", "family": "amorphous insulators on GaN and silicon carbide", "design": {"channel": "4H-SiC", "host": "Nb", "guest": "Sn", "share": 0.2, "nitrogen": 0.2}, "what": "one periodic stack of amorphous Nb₀.₈Sn₀.₂O₁.₇₅N₀.₄₄ and 4H-SiC(0001), with two interfaces", "formula": "Nb24Sn6C120H24N16O60Si120", "method": "Quenched from the melt with the learned potential PET-MAD, and partly relaxed in r²SCAN with the channel's inner planes held. The barriers use this stack's line-up, HSE06 edges for the channel, and dielectric-dependent PBE0 edges for the vibrating glass. The channel is two mirrored halves, whose backs are capped with hydrogen and face each other across a gap.", "check_against_measurements": {"summary": "Barriers for holes were compared with 18 photoemission values from three groups, mostly of simple oxides on GaN. A change of insulator within one group's values was 0.63 eV off, against 1.03 eV for predicting no change, but among the metal oxides alone it was hardly better than predicting no change. Barriers for electrons failed the same check (1.6 eV off, no better than no change), and oxynitrides, the interface's own dipole and the other properties are unchecked.", "properties": {"barrier for holes": {"bar": "missed, with an error in a change of 0.63 eV, where 0.5 was allowed and predicting no change gives 1.03", "least_change_taken_as_resolved": "0.65 eV"}}, "failed": {"barrier for electrons": "an error in a change of 1.63 eV, against a bar of 0.50 and 1.60 for predicting no change"}}, "known_limit": "Against 12 measured cases on GaN and SiC, ten of this method's conduction edges were within about 0.8 eV, as often high as low. MgO's was about 3 eV too low, and that of an oxide of Al and Ti 1.5 eV too high. So a change in the barrier for electrons between insulators was no better than predicting none.", "caveats": ["By our own rule, a cell is partly crystallised if its cations' strongest Bragg peak is over half a perfect crystal's. Glassy ones have 0.15 to 0.4 of it, and some lie between.", "The hybrid's gaps of these glasses can miss those of real films by about 2 eV either way. Silica's is 9.9 eV against a measured 8.9 (Afanas'ev and Stesmans, 2000), and MgO's barriers on GaN are 2.3 eV for holes and 0.1 for electrons, against a measured 1.2 and 2.8 (Supardan and colleagues, 2019)."], "quench_ps": 13.8, "partly_crystallised": false, "strongest_bragg_peak_of_the_cations": 0.271, "barriers_ev": {"electrons": -0.475, "holes": 1.116}, "r2scan_gap_at_one_k_point_ev": 0.11, "largest_force_left_ev_angstrom": 0.429, "structure_from_learned_potential": {"lattice_angstrom": [[9.228, 5.328, 0.0], [-9.228, 5.328, 0.0], [0.0, 0.0, 44.848]], "sites_fractional": [["Si", 0.9961, 0.4989, 0.6085], ["Si", 0.1662, 0.8337, 0.6117], ["Si", 0.9961, 0.9962, 0.611], ["Si", 0.1633, 0.3338, 0.6104], ["Si", 0.3263, 0.661, 0.6125], ["Si", 0.3303, 0.1653, 0.6111], ["Si", 0.4994, 0.4992, 0.6122], ["Si", 0.6617, 0.8283, 0.6125], ["Si", 0.495, 0.9999, 0.6103], ["Si", 0.6677, 0.3354, 0.6112], ["Si", 0.8347, 0.6652, 0.6106], ["Si", 0.8281, 0.1646, 0.6111], ["C", 0.1651, 0.667, 0.597], ["C", 0.3299, 0.9996, 0.5966], ["C", 0.1634, 0.1655, 0.5976], ["C", 0.3333, 0.4993, 0.5973], ["C", 0.4952, 0.8306, 0.5981], ["C", 0.4982, 0.3328, 0.5979], ["C", 0.6655, 0.6647, 0.5978], ["C", 0.829, 0.9971, 0.5977], ["C", 0.6631, 0.1665, 0.5969], ["C", 0.8304, 0.4993, 0.5955], ["C", 0.9997, 0.8322, 0.5967], ["C", 0.996, 0.3306, 0.5965], ["Si", 0.1669, 0.6673, 0.555], ["Si", 0.3326, 0.9998, 0.5548], ["Si", 0.166, 0.1663, 0.5552], ["Si", 0.3338, 0.5003, 0.5552], ["Si", 0.499, 0.8325, 0.5556], ["Si", 0.4997, 0.3334, 0.5554], ["Si", 0.6663, 0.6663, 0.5554], ["Si", 0.8323, 0.9992, 0.5554], ["Si", 0.6661, 0.1668, 0.555], ["Si", 0.8325, 0.4999, 0.5543], ["Si", 0.0001, 0.833, 0.5549], ["Si", 0.9991, 0.3324, 0.5547], ["C", 0.1667, 0.5, 0.541], ["C", 0.3333, 0.8333, 0.541], ["C", 0.1667, 1.0, 0.541], ["C", 0.3333, 0.3333, 0.541], ["C", 0.5, 0.6667, 0.541], ["C", 0.5, 0.1667, 0.541], ["C", 0.6667, 0.5, 0.541], ["C", 0.8333, 0.8333, 0.541], ["C", 0.6667, 1.0, 0.541], ["C", 0.8333, 0.3333, 0.541], ["C", 0.0, 0.6667, 0.541], ["C", 0.0, 0.1667, 0.541], ["Si", 0.1667, 0.5, 0.4988], ["Si", 0.3333, 0.8333, 0.4988], ["Si", 0.1667, 1.0, 0.4988], ["Si", 0.3333, 0.3333, 0.4988], ["Si", 0.5, 0.6667, 0.4988], ["Si", 0.5, 0.1667, 0.4988], ["Si", 0.6667, 0.5, 0.4988], ["Si", 0.8333, 0.8333, 0.4988], ["Si", 0.6667, 1.0, 0.4988], ["Si", 0.8333, 0.3333, 0.4988], ["Si", 0.0, 0.6667, 0.4988], ["Si", 0.0, 0.1667, 0.4988], ["C", 0.1667, 0.6667, 0.4847], ["C", 0.3333, 0.0, 0.4847], ["C", 0.1667, 0.1667, 0.4847], ["C", 0.3333, 0.5, 0.4847], ["C", 0.5, 0.8333, 0.4847], ["C", 0.5, 0.3333, 0.4847], ["C", 0.6667, 0.6667, 0.4847], ["C", 0.8333, 0.0, 0.4847], ["C", 0.6667, 0.1667, 0.4847], ["C", 0.8333, 0.5, 0.4847], ["C", 0.0, 0.8333, 0.4847], ["C", 0.0, 0.3333, 0.4847], ["Si", 0.1667, 0.6667, 0.4426], ["Si", 0.3333, 0.0, 0.4426], ["Si", 0.1667, 0.1667, 0.4426], ["Si", 0.3333, 0.5, 0.4426], ["Si", 0.5, 0.8333, 0.4426], ["Si", 0.5, 0.3333, 0.4426], ["Si", 0.6667, 0.6667, 0.4426], ["Si", 0.8333, 0.0, 0.4426], ["Si", 0.6667, 0.1667, 0.4426], ["Si", 0.8333, 0.5, 0.4426], ["Si", 0.0, 0.8333, 0.4426], ["Si", 0.0, 0.3333, 0.4426], ["C", 1.0, 0.5, 0.4287], ["C", 0.1667, 0.8333, 0.4287], ["C", 0.0, 0.0, 0.4287], ["C", 0.1667, 0.3333, 0.4287], ["C", 0.3333, 0.6667, 0.4287], ["C", 0.3333, 0.1667, 0.4287], ["C", 0.5, 0.5, 0.4287], ["C", 0.6667, 0.8333, 0.4287], ["C", 0.5, 1.0, 0.4287], ["C", 0.6667, 0.3333, 0.4287], ["C", 0.8333, 0.6667, 0.4287], ["C", 0.8333, 0.1667, 0.4287], ["Si", 1.0, 0.5, 0.3865], ["Si", 0.1667, 0.8333, 0.3865], ["Si", 0.0, 0.0, 0.3865], ["Si", 0.1667, 0.3333, 0.3865], ["Si", 0.3333, 0.6667, 0.3865], ["Si", 0.3333, 0.1667, 0.3865], ["Si", 0.5, 0.5, 0.3865], ["Si", 0.6667, 0.8333, 0.3865], ["Si", 0.5, 1.0, 0.3865], ["Si", 0.6667, 0.3333, 0.3865], ["Si", 0.8333, 0.6667, 0.3865], ["Si", 0.8333, 0.1667, 0.3865], ["C", 0.1667, 0.6667, 0.3724], ["C", 0.3333, 0.0, 0.3724], ["C", 0.1667, 0.1667, 0.3724], ["C", 0.3333, 0.5, 0.3724], ["C", 0.5, 0.8333, 0.3724], ["C", 0.5, 0.3333, 0.3724], ["C", 0.6667, 0.6667, 0.3724], ["C", 0.8333, 0.0, 0.3724], ["C", 0.6667, 0.1667, 0.3724], ["C", 0.8333, 0.5, 0.3724], ["C", 0.0, 0.8333, 0.3724], ["C", 0.0, 0.3333, 0.3724], ["H", 0.1667, 0.6667, 0.3486], ["H", 0.3333, 0.0, 0.3486], ["H", 0.1667, 0.1667, 0.3486], ["H", 0.3333, 0.5, 0.3486], ["H", 0.5, 0.8333, 0.3486], ["H", 0.5, 0.3333, 0.3486], ["H", 0.6667, 0.6667, 0.3486], ["H", 0.8333, 0.0, 0.3486], ["H", 0.6667, 0.1667, 0.3486], ["H", 0.8333, 0.5, 0.3486], ["H", 0.0, 0.8333, 0.3486], ["H", 0.0, 0.3333, 0.3486], ["Si", 0.0075, 0.5081, 1.0], ["Si", 0.1756, 0.8396, 0.9996], ["Si", 0.0015, 0.0005, 0.999], ["Si", 0.1723, 0.3379, 0.998], ["Si", 0.3352, 0.6705, 0.9999], ["Si", 0.3375, 0.1662, 0.9991], ["Si", 0.5033, 0.503, 0.0006], ["Si", 0.6712, 0.8376, 0.0009], ["Si", 0.5083, 0.0081, 0.9992], ["Si", 0.6718, 0.3421, 0.9996], ["Si", 0.8363, 0.6694, 0.0006], ["Si", 0.8396, 0.1722, 0.0012], ["C", 0.1717, 0.6724, 0.015], ["C", 0.3405, 0.0038, 0.0144], ["C", 0.1697, 0.1684, 0.0125], ["C", 0.3372, 0.5041, 0.0138], ["C", 0.5039, 0.8384, 0.0133], ["C", 0.502, 0.3353, 0.014], ["C", 0.6696, 0.6696, 0.0148], ["C", 0.8376, 0.0032, 0.0148], ["C", 0.6714, 0.174, 0.014], ["C", 0.8382, 0.5045, 0.0142], ["C", 0.0048, 0.8357, 0.0136], ["C", 0.007, 0.3397, 0.0138], ["Si", 0.1674, 0.6677, 0.0562], ["Si", 0.3347, 0.0005, 0.056], ["Si", 0.167, 0.1669, 0.0551], ["Si", 0.3336, 0.5005, 0.0557], ["Si", 0.5003, 0.8344, 0.0557], ["Si", 0.5, 0.3332, 0.0559], ["Si", 0.6671, 0.6671, 0.0563], ["Si", 0.8343, 0.0005, 0.0562], ["Si", 0.6669, 0.168, 0.0559], ["Si", 0.8342, 0.5006, 0.056], ["Si", 0.001, 0.8337, 0.0557], ["Si", 0.0017, 0.3347, 0.0557], ["C", 0.1667, 0.5, 0.0701], ["C", 0.3333, 0.8333, 0.0701], ["C", 0.1667, 1.0, 0.0701], ["C", 0.3333, 0.3333, 0.0701], ["C", 0.5, 0.6667, 0.0701], ["C", 0.5, 0.1667, 0.0701], ["C", 0.6667, 0.5, 0.0701], ["C", 0.8333, 0.8333, 0.0701], ["C", 0.6667, 1.0, 0.0701], ["C", 0.8333, 0.3333, 0.0701], ["C", 0.0, 0.6667, 0.0701], ["C", 0.0, 0.1667, 0.0701], ["Si", 0.1667, 0.5, 0.1123], ["Si", 0.3333, 0.8333, 0.1123], ["Si", 0.1667, 1.0, 0.1123], ["Si", 0.3333, 0.3333, 0.1123], ["Si", 0.5, 0.6667, 0.1123], ["Si", 0.5, 0.1667, 0.1123], ["Si", 0.6667, 0.5, 0.1123], ["Si", 0.8333, 0.8333, 0.1123], ["Si", 0.6667, 1.0, 0.1123], ["Si", 0.8333, 0.3333, 0.1123], ["Si", 0.0, 0.6667, 0.1123], ["Si", 0.0, 0.1667, 0.1123], ["C", 0.1667, 0.6667, 0.1263], ["C", 0.3333, 0.0, 0.1263], ["C", 0.1667, 0.1667, 0.1263], ["C", 0.3333, 0.5, 0.1263], ["C", 0.5, 0.8333, 0.1263], ["C", 0.5, 0.3333, 0.1263], ["C", 0.6667, 0.6667, 0.1263], ["C", 0.8333, 0.0, 0.1263], ["C", 0.6667, 0.1667, 0.1263], ["C", 0.8333, 0.5, 0.1263], ["C", 0.0, 0.8333, 0.1263], ["C", 0.0, 0.3333, 0.1263], ["Si", 0.1667, 0.6667, 0.1684], ["Si", 0.3333, 0.0, 0.1684], ["Si", 0.1667, 0.1667, 0.1684], ["Si", 0.3333, 0.5, 0.1684], ["Si", 0.5, 0.8333, 0.1684], ["Si", 0.5, 0.3333, 0.1684], ["Si", 0.6667, 0.6667, 0.1684], ["Si", 0.8333, 0.0, 0.1684], ["Si", 0.6667, 0.1667, 0.1684], ["Si", 0.8333, 0.5, 0.1684], ["Si", 0.0, 0.8333, 0.1684], ["Si", 0.0, 0.3333, 0.1684], ["C", 1.0, 0.5, 0.1823], ["C", 0.1667, 0.8333, 0.1823], ["C", 0.0, 0.0, 0.1823], ["C", 0.1667, 0.3333, 0.1823], ["C", 0.3333, 0.6667, 0.1823], ["C", 0.3333, 0.1667, 0.1823], ["C", 0.5, 0.5, 0.1823], ["C", 0.6667, 0.8333, 0.1823], ["C", 0.5, 1.0, 0.1823], ["C", 0.6667, 0.3333, 0.1823], ["C", 0.8333, 0.6667, 0.1823], ["C", 0.8333, 0.1667, 0.1823], ["Si", 1.0, 0.5, 0.2246], ["Si", 0.1667, 0.8333, 0.2246], ["Si", 0.0, 0.0, 0.2246], ["Si", 0.1667, 0.3333, 0.2246], ["Si", 0.3333, 0.6667, 0.2246], ["Si", 0.3333, 0.1667, 0.2246], ["Si", 0.5, 0.5, 0.2246], ["Si", 0.6667, 0.8333, 0.2246], ["Si", 0.5, 1.0, 0.2246], ["Si", 0.6667, 0.3333, 0.2246], ["Si", 0.8333, 0.6667, 0.2246], ["Si", 0.8333, 0.1667, 0.2246], ["C", 0.1667, 0.6667, 0.2386], ["C", 0.3333, 0.0, 0.2386], ["C", 0.1667, 0.1667, 0.2386], ["C", 0.3333, 0.5, 0.2386], ["C", 0.5, 0.8333, 0.2386], ["C", 0.5, 0.3333, 0.2386], ["C", 0.6667, 0.6667, 0.2386], ["C", 0.8333, 0.0, 0.2386], ["C", 0.6667, 0.1667, 0.2386], ["C", 0.8333, 0.5, 0.2386], ["C", 0.0, 0.8333, 0.2386], ["C", 0.0, 0.3333, 0.2386], ["H", 0.1667, 0.6667, 0.2625], ["H", 0.3333, 0.0, 0.2625], ["H", 0.1667, 0.1667, 0.2625], ["H", 0.3333, 0.5, 0.2625], ["H", 0.5, 0.8333, 0.2625], ["H", 0.5, 0.3333, 0.2625], ["H", 0.6667, 0.6667, 0.2625], ["H", 0.8333, 0.0, 0.2625], ["H", 0.6667, 0.1667, 0.2625], ["H", 0.8333, 0.5, 0.2625], ["H", 0.0, 0.8333, 0.2625], ["H", 0.0, 0.3333, 0.2625], ["O", 0.3007, 0.7582, 0.8489], ["Nb", 0.6677, 0.2695, 0.8863], ["Nb", 0.7084, 0.0918, 0.9331], ["O", 0.6766, 0.3709, 0.9636], ["Sn", 0.6748, 0.9949, 0.6722], ["O", 0.9915, 0.9775, 0.6471], ["O", 0.1441, 0.9505, 0.6978], ["O", 0.4119, 0.9382, 0.756], ["N", 0.0415, 0.4466, 0.698], ["Sn", 0.5065, 0.8424, 0.8345], ["N", 0.6987, 0.5289, 0.6963], ["O", 0.025, 0.5345, 0.9644], ["N", 0.6487, 0.8115, 0.6507], ["O", 0.5378, 0.0206, 0.8118], ["O", 0.7654, 0.963, 0.914], ["Nb", 0.5563, 0.5642, 0.8729], ["O", 0.4173, 0.1292, 0.7015], ["Nb", 0.3404, 0.952, 0.6823], ["O", 0.7172, 0.1542, 0.7574], ["O", 0.5941, 0.3087, 0.7611], ["O", 0.8149, 0.1612, 0.6473], ["Nb", 0.4336, 0.7722, 0.729], ["O", 0.3116, 0.8389, 0.9174], ["Nb", 0.6131, 0.6558, 0.6821], ["O", 0.9388, 0.8791, 0.9007], ["O", 0.9821, 0.493, 0.6444], ["O", 0.6779, 0.8376, 0.9646], ["O", 0.7032, 0.9978, 0.8517], ["O", 0.7598, 0.3285, 0.7065], ["Nb", 0.7021, 0.4832, 0.7429], ["O", 0.7773, 0.7149, 0.8567], ["Sn", 0.1339, 0.7719, 0.8231], ["O", 0.0784, 0.8705, 0.8577], ["O", 0.0263, 0.3081, 0.7508], ["O", 0.9686, 0.6584, 0.6948], ["O", 0.0118, 0.6798, 0.9167], ["Nb", 0.9154, 0.6725, 0.8826], ["O", 0.1989, 0.8509, 0.9636], ["O", 0.8109, 0.8093, 0.6966], ["N", 0.5575, 0.4516, 0.7069], ["O", 0.0305, 0.3421, 0.8626], ["Nb", 0.8173, 0.8204, 0.9388], ["Nb", 0.9812, 0.8414, 0.677], ["N", 0.5595, 0.7441, 0.8697], ["Nb", 0.2281, 0.3809, 0.921], ["O", 0.6092, 0.8243, 0.7444], ["Nb", 0.7694, 0.879, 0.8752], ["Nb", 0.6112, 0.4574, 0.933], ["O", 0.5126, 0.5006, 0.9644], ["O", 0.174, 0.8466, 0.6484], ["O", 0.5125, 0.2669, 0.9173], ["O", 0.5348, 0.0671, 0.9039], ["Sn", 0.3948, 0.2869, 0.6827], ["O", 0.2984, 0.6347, 0.6483], ["Nb", 0.5249, 0.0994, 0.7761], ["Nb", 0.8765, 0.1985, 0.8415], ["N", 0.1889, 0.3483, 0.9602], ["Nb", 0.1254, 0.0622, 0.8736], ["N", 0.1839, 0.5332, 0.9064], ["Nb", 0.8595, 0.241, 0.7278], ["Nb", 0.1886, 0.5381, 0.8601], ["O", 0.4345, 0.4501, 0.908], ["Nb", 0.2213, 0.4784, 0.6797], ["O", 0.5045, 0.4994, 0.6496], ["O", 0.9797, 0.9733, 0.9633], ["O", 0.6855, 0.355, 0.6476], ["O", 0.8194, 0.6704, 0.9639], ["N", 0.8302, 0.1652, 0.964], ["O", 0.0102, 0.6041, 0.8578], ["O", 0.9493, 0.2441, 0.8053], ["N", 0.503, 0.9331, 0.6992], ["N", 0.6838, 0.67, 0.9127], ["Nb", 0.378, 0.3023, 0.8154], ["O", 0.12, 0.2036, 0.9023], ["O", 0.9005, 0.5353, 0.752], ["O", 0.5426, 0.7394, 0.8035], ["O", 0.8477, 0.6628, 0.6471], ["O", 0.244, 0.0438, 0.9048], ["O", 0.4898, 0.0027, 0.6469], ["O", 0.2498, 0.7799, 0.7078], ["O", 0.1635, 0.3448, 0.6464], ["Sn", 0.083, 0.6122, 0.7284], ["N", 0.4311, 0.6321, 0.6996], ["N", 0.8072, 0.2651, 0.9083], ["O", 0.2505, 0.3363, 0.6983], ["O", 0.679, 0.6124, 0.7644], ["O", 0.9431, 0.0493, 0.8561], ["N", 0.7235, 0.4811, 0.8918], ["O", 0.832, 0.0904, 0.7046], ["O", 0.3913, 0.1548, 0.7952], ["O", 0.5408, 0.4427, 0.8385], ["O", 0.5233, 0.0244, 0.9621], ["Nb", 0.3658, 0.0317, 0.9312], ["O", 0.3298, 0.1564, 0.6476], ["O", 0.3219, 0.6707, 0.9639], ["Sn", 0.7321, 0.8206, 0.7805], ["Nb", 0.8487, 0.4706, 0.6751], ["N", 0.2521, 0.1862, 0.8458], ["N", 0.2453, 0.611, 0.7544], ["O", 0.7389, 0.2652, 0.8468], ["O", 0.3358, 0.4995, 0.8581], ["Nb", 0.1769, 0.6656, 0.9358], ["Nb", 0.162, 0.4391, 0.7809], ["N", 0.2935, 0.3808, 0.7897], ["O", 0.3436, 0.1479, 0.9633], ["O", 0.1433, 0.527, 0.8166]]}, "structure_after_r2scan": {"lattice_angstrom": [[9.228, 5.328, 0.0], [-9.228, 5.328, 0.0], [0.0, 0.0, 44.848]], "sites_fractional": [["Si", 0.9972, 0.4989, 0.607], ["Si", 0.1653, 0.8328, 0.6115], ["Si", 0.9954, 0.9953, 0.6109], ["Si", 0.1637, 0.3337, 0.6102], ["Si", 0.3273, 0.6619, 0.6114], ["Si", 0.3296, 0.1644, 0.6109], ["Si", 0.4977, 0.497, 0.6116], ["Si", 0.6626, 0.8311, 0.6113], ["Si", 0.4946, 0.9998, 0.6103], ["Si", 0.6691, 0.335, 0.6116], ["Si", 0.8339, 0.664, 0.6104], ["Si", 0.8287, 0.1646, 0.611], ["C", 0.1656, 0.6674, 0.5965], ["C", 0.3295, 0.999, 0.5968], ["C", 0.1629, 0.1649, 0.5977], ["C", 0.3333, 0.4988, 0.597], ["C", 0.4956, 0.8316, 0.5976], ["C", 0.499, 0.3318, 0.5983], ["C", 0.6648, 0.6643, 0.598], ["C", 0.8303, 0.9981, 0.5974], ["C", 0.6634, 0.1662, 0.5972], ["C", 0.8302, 0.4988, 0.5953], ["C", 0.9989, 0.8313, 0.5968], ["C", 0.9963, 0.33, 0.5963], ["Si", 0.167, 0.6676, 0.5546], ["Si", 0.3324, 0.9996, 0.5548], ["Si", 0.1658, 0.1661, 0.5551], ["Si", 0.3338, 0.5, 0.555], ["Si", 0.4991, 0.8328, 0.5552], ["Si", 0.5, 0.3331, 0.5553], ["Si", 0.6661, 0.6661, 0.5552], ["Si", 0.8326, 0.9996, 0.5551], ["Si", 0.6661, 0.1668, 0.555], ["Si", 0.8322, 0.4997, 0.5541], ["Si", 0.0, 0.8328, 0.5549], ["Si", 0.9991, 0.3319, 0.5545], ["C", 0.1667, 0.5, 0.541], ["C", 0.3333, 0.8333, 0.541], ["C", 0.1667, 1.0, 0.541], ["C", 0.3333, 0.3333, 0.541], ["C", 0.5, 0.6667, 0.541], ["C", 0.5, 0.1667, 0.541], ["C", 0.6667, 0.5, 0.541], ["C", 0.8333, 0.8333, 0.541], ["C", 0.6667, 1.0, 0.541], ["C", 0.8333, 0.3333, 0.541], ["C", 0.0, 0.6667, 0.541], ["C", 0.0, 0.1667, 0.541], ["Si", 0.1667, 0.5, 0.4988], ["Si", 0.3333, 0.8333, 0.4988], ["Si", 0.1667, 1.0, 0.4988], ["Si", 0.3333, 0.3333, 0.4988], ["Si", 0.5, 0.6667, 0.4988], ["Si", 0.5, 0.1667, 0.4988], ["Si", 0.6667, 0.5, 0.4988], ["Si", 0.8333, 0.8333, 0.4988], ["Si", 0.6667, 1.0, 0.4988], ["Si", 0.8333, 0.3333, 0.4988], ["Si", 0.0, 0.6667, 0.4988], ["Si", 0.0, 0.1667, 0.4988], ["C", 0.1667, 0.6667, 0.4847], ["C", 0.3333, 0.0, 0.4847], ["C", 0.1667, 0.1667, 0.4847], ["C", 0.3333, 0.5, 0.4847], ["C", 0.5, 0.8333, 0.4847], ["C", 0.5, 0.3333, 0.4847], ["C", 0.6667, 0.6667, 0.4847], ["C", 0.8333, 0.0, 0.4847], ["C", 0.6667, 0.1667, 0.4847], ["C", 0.8333, 0.5, 0.4847], ["C", 0.0, 0.8333, 0.4847], ["C", 0.0, 0.3333, 0.4847], ["Si", 0.1667, 0.6667, 0.4426], ["Si", 0.3333, 0.0, 0.4426], ["Si", 0.1667, 0.1667, 0.4426], ["Si", 0.3333, 0.5, 0.4426], ["Si", 0.5, 0.8333, 0.4426], ["Si", 0.5, 0.3333, 0.4426], ["Si", 0.6667, 0.6667, 0.4426], ["Si", 0.8333, 0.0, 0.4426], ["Si", 0.6667, 0.1667, 0.4426], ["Si", 0.8333, 0.5, 0.4426], ["Si", 0.0, 0.8333, 0.4426], ["Si", 0.0, 0.3333, 0.4426], ["C", 1.0, 0.5, 0.4287], ["C", 0.1667, 0.8333, 0.4287], ["C", 0.0, 0.0, 0.4287], ["C", 0.1667, 0.3333, 0.4287], ["C", 0.3333, 0.6667, 0.4287], ["C", 0.3333, 0.1667, 0.4287], ["C", 0.5, 0.5, 0.4287], ["C", 0.6667, 0.8333, 0.4287], ["C", 0.5, 1.0, 0.4287], ["C", 0.6667, 0.3333, 0.4287], ["C", 0.8333, 0.6667, 0.4287], ["C", 0.8333, 0.1667, 0.4287], ["Si", 1.0, 0.5, 0.3865], ["Si", 0.1667, 0.8333, 0.3865], ["Si", 0.0, 0.0, 0.3865], ["Si", 0.1667, 0.3333, 0.3865], ["Si", 0.3333, 0.6667, 0.3865], ["Si", 0.3333, 0.1667, 0.3865], ["Si", 0.5, 0.5, 0.3865], ["Si", 0.6667, 0.8333, 0.3865], ["Si", 0.5, 1.0, 0.3865], ["Si", 0.6667, 0.3333, 0.3865], ["Si", 0.8333, 0.6667, 0.3865], ["Si", 0.8333, 0.1667, 0.3865], ["C", 0.1667, 0.6667, 0.3724], ["C", 0.3333, 0.0, 0.3724], ["C", 0.1667, 0.1667, 0.3724], ["C", 0.3333, 0.5, 0.3724], ["C", 0.5, 0.8333, 0.3724], ["C", 0.5, 0.3333, 0.3724], ["C", 0.6667, 0.6667, 0.3724], ["C", 0.8333, 0.0, 0.3724], ["C", 0.6667, 0.1667, 0.3724], ["C", 0.8333, 0.5, 0.3724], ["C", 0.0, 0.8333, 0.3724], ["C", 0.0, 0.3333, 0.3724], ["H", 0.1667, 0.6667, 0.3486], ["H", 0.3333, 0.0, 0.3486], ["H", 0.1667, 0.1667, 0.3486], ["H", 0.3333, 0.5, 0.3486], ["H", 0.5, 0.8333, 0.3486], ["H", 0.5, 0.3333, 0.3486], ["H", 0.6667, 0.6667, 0.3486], ["H", 0.8333, 0.0, 0.3486], ["H", 0.6667, 0.1667, 0.3486], ["H", 0.8333, 0.5, 0.3486], ["H", 0.0, 0.8333, 0.3486], ["H", 0.0, 0.3333, 0.3486], ["Si", 0.0048, 0.5061, 0.0006], ["Si", 0.1737, 0.8377, 0.9999], ["Si", 0.9994, 0.9983, 0.9993], ["Si", 0.1701, 0.3349, 0.9984], ["Si", 0.3338, 0.6681, 0.0002], ["Si", 0.3351, 0.1637, 0.9994], ["Si", 0.5022, 0.5004, 0.0003], ["Si", 0.6693, 0.8353, 0.0009], ["Si", 0.5062, 0.0055, 0.9996], ["Si", 0.6704, 0.3396, 0.0001], ["Si", 0.8348, 0.6677, 0.0012], ["Si", 0.8375, 0.1699, 0.0012], ["C", 0.1703, 0.6705, 0.015], ["C", 0.3387, 0.0017, 0.0144], ["C", 0.1678, 0.166, 0.0125], ["C", 0.3359, 0.5017, 0.0134], ["C", 0.5022, 0.836, 0.0132], ["C", 0.5002, 0.3328, 0.0138], ["C", 0.6677, 0.6676, 0.0146], ["C", 0.8359, 0.0013, 0.0147], ["C", 0.6697, 0.1717, 0.0139], ["C", 0.8364, 0.5027, 0.0144], ["C", 0.0037, 0.8342, 0.0136], ["C", 0.0047, 0.3375, 0.0135], ["Si", 0.1673, 0.6676, 0.0563], ["Si", 0.3345, 0.0002, 0.0561], ["Si", 0.1667, 0.1665, 0.0553], ["Si", 0.3336, 0.5001, 0.0557], ["Si", 0.5002, 0.8339, 0.0558], ["Si", 0.4998, 0.3328, 0.0559], ["Si", 0.6666, 0.6667, 0.0563], ["Si", 0.8341, 0.0002, 0.0562], ["Si", 0.6668, 0.1676, 0.056], ["Si", 0.8339, 0.5005, 0.0562], ["Si", 0.0009, 0.8335, 0.0558], ["Si", 0.0013, 0.3343, 0.0557], ["C", 0.1667, 0.5, 0.0701], ["C", 0.3333, 0.8333, 0.0701], ["C", 0.1667, 1.0, 0.0701], ["C", 0.3333, 0.3333, 0.0701], ["C", 0.5, 0.6667, 0.0701], ["C", 0.5, 0.1667, 0.0701], ["C", 0.6667, 0.5, 0.0701], ["C", 0.8333, 0.8333, 0.0701], ["C", 0.6667, 1.0, 0.0701], ["C", 0.8333, 0.3333, 0.0701], ["C", 0.0, 0.6667, 0.0701], ["C", 0.0, 0.1667, 0.0701], ["Si", 0.1667, 0.5, 0.1123], ["Si", 0.3333, 0.8333, 0.1123], ["Si", 0.1667, 1.0, 0.1123], ["Si", 0.3333, 0.3333, 0.1123], ["Si", 0.5, 0.6667, 0.1123], ["Si", 0.5, 0.1667, 0.1123], ["Si", 0.6667, 0.5, 0.1123], ["Si", 0.8333, 0.8333, 0.1123], ["Si", 0.6667, 1.0, 0.1123], ["Si", 0.8333, 0.3333, 0.1123], ["Si", 0.0, 0.6667, 0.1123], ["Si", 0.0, 0.1667, 0.1123], ["C", 0.1667, 0.6667, 0.1263], ["C", 0.3333, 0.0, 0.1263], ["C", 0.1667, 0.1667, 0.1263], ["C", 0.3333, 0.5, 0.1263], ["C", 0.5, 0.8333, 0.1263], ["C", 0.5, 0.3333, 0.1263], ["C", 0.6667, 0.6667, 0.1263], ["C", 0.8333, 0.0, 0.1263], ["C", 0.6667, 0.1667, 0.1263], ["C", 0.8333, 0.5, 0.1263], ["C", 0.0, 0.8333, 0.1263], ["C", 0.0, 0.3333, 0.1263], ["Si", 0.1667, 0.6667, 0.1684], ["Si", 0.3333, 0.0, 0.1684], ["Si", 0.1667, 0.1667, 0.1684], ["Si", 0.3333, 0.5, 0.1684], ["Si", 0.5, 0.8333, 0.1684], ["Si", 0.5, 0.3333, 0.1684], ["Si", 0.6667, 0.6667, 0.1684], ["Si", 0.8333, 0.0, 0.1684], ["Si", 0.6667, 0.1667, 0.1684], ["Si", 0.8333, 0.5, 0.1684], ["Si", 0.0, 0.8333, 0.1684], ["Si", 0.0, 0.3333, 0.1684], ["C", 1.0, 0.5, 0.1823], ["C", 0.1667, 0.8333, 0.1823], ["C", 0.0, 0.0, 0.1823], ["C", 0.1667, 0.3333, 0.1823], ["C", 0.3333, 0.6667, 0.1823], ["C", 0.3333, 0.1667, 0.1823], ["C", 0.5, 0.5, 0.1823], ["C", 0.6667, 0.8333, 0.1823], ["C", 0.5, 1.0, 0.1823], ["C", 0.6667, 0.3333, 0.1823], ["C", 0.8333, 0.6667, 0.1823], ["C", 0.8333, 0.1667, 0.1823], ["Si", 1.0, 0.5, 0.2246], ["Si", 0.1667, 0.8333, 0.2246], ["Si", 0.0, 0.0, 0.2246], ["Si", 0.1667, 0.3333, 0.2246], ["Si", 0.3333, 0.6667, 0.2246], ["Si", 0.3333, 0.1667, 0.2246], ["Si", 0.5, 0.5, 0.2246], ["Si", 0.6667, 0.8333, 0.2246], ["Si", 0.5, 1.0, 0.2246], ["Si", 0.6667, 0.3333, 0.2246], ["Si", 0.8333, 0.6667, 0.2246], ["Si", 0.8333, 0.1667, 0.2246], ["C", 0.1667, 0.6667, 0.2386], ["C", 0.3333, 0.0, 0.2386], ["C", 0.1667, 0.1667, 0.2386], ["C", 0.3333, 0.5, 0.2386], ["C", 0.5, 0.8333, 0.2386], ["C", 0.5, 0.3333, 0.2386], ["C", 0.6667, 0.6667, 0.2386], ["C", 0.8333, 0.0, 0.2386], ["C", 0.6667, 0.1667, 0.2386], ["C", 0.8333, 0.5, 0.2386], ["C", 0.0, 0.8333, 0.2386], ["C", 0.0, 0.3333, 0.2386], ["H", 0.1667, 0.6667, 0.2625], ["H", 0.3333, 0.0, 0.2625], ["H", 0.1667, 0.1667, 0.2625], ["H", 0.3333, 0.5, 0.2625], ["H", 0.5, 0.8333, 0.2625], ["H", 0.5, 0.3333, 0.2625], ["H", 0.6667, 0.6667, 0.2625], ["H", 0.8333, 0.0, 0.2625], ["H", 0.6667, 0.1667, 0.2625], ["H", 0.8333, 0.5, 0.2625], ["H", 0.0, 0.8333, 0.2625], ["H", 0.0, 0.3333, 0.2625], ["O", 0.2784, 0.74, 0.8519], ["Nb", 0.6562, 0.2517, 0.8859], ["Nb", 0.7017, 0.0803, 0.9339], ["O", 0.6764, 0.3642, 0.9637], ["Sn", 0.6672, 0.0029, 0.6723], ["O", 0.985, 0.9718, 0.6472], ["O", 0.138, 0.949, 0.6975], ["O", 0.4015, 0.9258, 0.7569], ["N", 0.0551, 0.4681, 0.6937], ["Sn", 0.4837, 0.8235, 0.8381], ["N", 0.6726, 0.5155, 0.7021], ["O", 0.02, 0.5311, 0.9647], ["N", 0.6508, 0.824, 0.6499], ["O", 0.4871, 0.9933, 0.8164], ["O", 0.7617, 0.9567, 0.9133], ["Nb", 0.544, 0.5539, 0.8746], ["O", 0.4117, 0.1265, 0.7015], ["Nb", 0.3323, 0.9452, 0.6826], ["O", 0.6934, 0.095, 0.7643], ["O", 0.644, 0.2965, 0.7641], ["O", 0.8171, 0.1615, 0.6474], ["Nb", 0.4263, 0.7716, 0.7327], ["O", 0.302, 0.8309, 0.9171], ["Nb", 0.6081, 0.6658, 0.6775], ["O", 0.9318, 0.8699, 0.9005], ["O", 0.9883, 0.4972, 0.643], ["O", 0.674, 0.8349, 0.9642], ["O", 0.6954, 0.9737, 0.8465], ["O", 0.7742, 0.3397, 0.7087], ["Nb", 0.7074, 0.4768, 0.7483], ["O", 0.7623, 0.7024, 0.8569], ["Sn", 0.1155, 0.7519, 0.8244], ["O", 0.0626, 0.8549, 0.8581], ["O", 0.9942, 0.3252, 0.7493], ["O", 0.9588, 0.6531, 0.6948], ["O", 0.003, 0.6694, 0.9169], ["Nb", 0.9005, 0.6599, 0.8841], ["O", 0.1956, 0.8479, 0.9634], ["O", 0.8003, 0.7949, 0.6965], ["N", 0.5553, 0.417, 0.7115], ["O", 0.0151, 0.3315, 0.8613], ["Nb", 0.8162, 0.8171, 0.9398], ["Nb", 0.9753, 0.8371, 0.6768], ["N", 0.5465, 0.7366, 0.8725], ["Nb", 0.2219, 0.3681, 0.9215], ["O", 0.5939, 0.7984, 0.747], ["Nb", 0.759, 0.8674, 0.8754], ["Nb", 0.6085, 0.4462, 0.9335], ["O", 0.5102, 0.494, 0.9638], ["O", 0.1693, 0.8426, 0.6485], ["O", 0.5072, 0.253, 0.9183], ["O", 0.5256, 0.0534, 0.9032], ["Sn", 0.3739, 0.2745, 0.6834], ["O", 0.3051, 0.6408, 0.6474], ["Nb", 0.5095, 0.0814, 0.7804], ["Nb", 0.8684, 0.182, 0.84], ["N", 0.1815, 0.3393, 0.9603], ["Nb", 0.1152, 0.0473, 0.8746], ["N", 0.1737, 0.5205, 0.9074], ["Nb", 0.8127, 0.213, 0.7341], ["Nb", 0.173, 0.5253, 0.8634], ["O", 0.4272, 0.4347, 0.9084], ["Nb", 0.2284, 0.4856, 0.6784], ["O", 0.4998, 0.4946, 0.6497], ["O", 0.9759, 0.9701, 0.9632], ["O", 0.693, 0.3559, 0.6484], ["O", 0.8196, 0.6693, 0.9642], ["N", 0.825, 0.1569, 0.9637], ["O", 0.9936, 0.5884, 0.8584], ["O", 0.9495, 0.2393, 0.8039], ["N", 0.4958, 0.927, 0.6999], ["N", 0.6818, 0.6624, 0.913], ["Nb", 0.3656, 0.2963, 0.8167], ["O", 0.1118, 0.1933, 0.9018], ["O", 0.912, 0.5707, 0.7532], ["O", 0.5077, 0.7234, 0.8043], ["O", 0.8422, 0.6581, 0.6473], ["O", 0.2392, 0.0365, 0.9045], ["O", 0.4887, 0.0027, 0.6471], ["O", 0.2416, 0.777, 0.7076], ["O", 0.1663, 0.3462, 0.6463], ["Sn", 0.0814, 0.6037, 0.7289], ["N", 0.4431, 0.6367, 0.6978], ["N", 0.797, 0.2496, 0.9072], ["O", 0.2453, 0.3361, 0.6998], ["O", 0.6485, 0.5757, 0.7709], ["O", 0.934, 0.0407, 0.857], ["N", 0.7094, 0.4647, 0.8913], ["O", 0.8144, 0.088, 0.7066], ["O", 0.4019, 0.1744, 0.7912], ["O", 0.5256, 0.4343, 0.8394], ["O", 0.5181, 0.0186, 0.962], ["Nb", 0.3594, 0.0242, 0.9321], ["O", 0.3256, 0.1538, 0.6475], ["O", 0.3188, 0.6673, 0.9638], ["Sn", 0.7037, 0.7908, 0.7859], ["Nb", 0.8645, 0.4716, 0.6742], ["N", 0.24, 0.1636, 0.8443], ["N", 0.2458, 0.6045, 0.7529], ["O", 0.7245, 0.2379, 0.8457], ["O", 0.3225, 0.4888, 0.8597], ["Nb", 0.1724, 0.6589, 0.9372], ["Nb", 0.143, 0.4277, 0.7829], ["N", 0.2678, 0.3633, 0.791], ["O", 0.337, 0.1419, 0.9634], ["O", 0.1359, 0.5241, 0.8161]]}, "definitions": "The barrier for holes is the channel's valence edge less the insulator's, and that for electrons is the insulator's conduction edge less the channel's. By our own rule, the glass's valence edge passes over one filled level for every 20 anions, which in oxides usually puts it 0.2 to 0.7 eV under the highest, and with nitrogen can put it further. Its conduction edge passes over up to as many empty levels that are spread over fewer than ten atoms.", "run_times": ["r²SCAN and HSE06 on the channel's crystal (8 atoms): 8 s on 16 vCPUs (Intel Xeon).", "melt, quench and vibrations of the glass with PET-MAD, 6 runs (102 atoms): 1,849 to 1,999 s each on 4 vCPUs (AMD EPYC).", "r²SCAN relaxation of the glass in the DFT code, 6 runs (102 atoms): 326 to 977 s each on 16 vCPUs (Intel Xeon).", "levels of the glass in the DFT code, once with HSE06 and twice with dielectric-dependent PBE0, 6 runs (102 atoms): 432 to 887 s each on 16 vCPUs (Intel Xeon).", "melt and quench of the insulator on the channel with PET-MAD, 10 runs (274 atoms): 1,316 to 1,963 s each on 16 vCPUs (AMD EPYC).", "r²SCAN relaxation of the stack in the DFT code, 10 runs (370 atoms): 217 to 728 s each on 16 vCPUs (Intel Xeon)."]}